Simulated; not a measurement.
{"formula": "Zr3IrPdAuZn3", "space_group": "P-6", "property": "optical response and colour of a metal", "method": {"name": "r²SCAN", "program": "dft", "known_error": "In our tests on 21 metals, its reflectance near 633 nm missed the measured one by 4 percentage points in the median, but by 19 to 28 in copper, TiN and AuAl₂, and in an earlier test by 38 in VN."}, "notes": ["The spectrum is that of independent particles, without local fields or spin–orbit coupling. The free electrons' damping isn't calculated, but taken as 0.1 eV. The transitions between bands are smeared by 0.1 eV, and their lifetimes, which would smooth peaks and dips, are left out.", "A reflectance is a flat surface's at normal incidence, and the colour is that of its mirror reflection in daylight. They and ε are means over polarisations. The film is free-standing and has that mean ε, and the sunlight is AM1.5G. The sphere is far smaller than the wavelength, and a value for a range is a mean over photon energy.", "The lowest plasmon is taken as the first energy at which ε₁ rises through zero with an ε₂ under 2, or under 5 if that zero is sharp. The strongest peak of energy loss can lie far higher. Over 8 eV ε₁ often grazes zero, so the plasmon can be many eV wide, and another zero could have counted. Its energy hasn't been tested against measurement."], "structure": {"cell": {"a": 7.277, "c": 3.434}, "sites": [["Zr", "3j", 0.0633, 0.3207, 0], ["Ir", "1b", 0, 0, 0.5], ["Pd", "1d", "1/3", "2/3", 0.5], ["Au", "1e", "2/3", "1/3", 0], ["Zn", "3k", 0.3953, 0.3379, 0.5]], "relaxed_in": "r²SCAN", "starting_structure": "a calculated one from the Open Quantum Materials Database"}, "values": {"unscreened_plasma_energy_of_free_electrons_eV": 3.21, "least_unscreened_plasma_energy_over_polarisations_eV": 2.39, "polarisation_of_plasmon_and_onset": "along c", "lowest_plasmon_eV": 13.55, "interband_onset_eV": null, "reflectance_percent": {"450 nm": 55, "550 nm": 56, "633 nm": 55, "650 nm": 55}, "permittivity_at_633_nm": {"ε1": 3.3, "ε2": 25}, "interband_ε2": {"0.5 eV": 112, "0.75 eV": 50, "1 eV": 28, "1.25 eV": 23, "1.5 eV": 24, "2 eV": 25, "3 eV": 13, "5 eV": 9.6}, "colour_CIELAB": {"L*": 80, "a*": -3, "b*": 1, "C*": 3}, "sunlight_absorbed_by_an_opaque_piece_percent": 42, "daylight_through_a_10_nm_film_percent": 18, "width_of_hyperbolic_range_eV": 0.0, "absorption_of_a_small_sphere_in_water_um2_per_um3": {"400 to 700 nm": 14, "700 to 1350 nm": 5.4}, "mean_interband_ε2_from_800_to_2500_nm": 42}, "ground_state": {"method": "r²SCAN", "program": "dft", "energy_above_hull_meV_per_atom": 0, "magnetic_order": "none"}, "notes_on_the_results": {"notes": ["The free electrons' plasma energy is 3.21 eV (2.4 across c and 4.4 along c). The plasmon is given for light polarised along c, where the crystal conducts best. That polarisation's ε₁ first rises through zero at 1.35 eV, but with an ε₂ of 19 that is too damped to count as a plasmon. The lowest zero that is sharp, or has little loss, is the plasmon at 13.55 eV.", "For light polarised along c, the ε₂ of the transitions between bands is already over 1 at 0.3 eV, the lowest energy that is looked at, so no onset is given. A clear window, in which it stays under 1 just above the plasmon, is looked for only where the plasmon lies under 5 eV.", "The absorption of a small sphere of it in water has no strong, clear peak between 0.5 and 5 eV, but rises to 53 μm² per μm³ by 5 eV. The sphere's plasmon needs ε₁ near −3.5 and a small ε₂.", "From 3.11 eV to 3.83 eV, ε₁ is negative for one polarisation and positive for another, and that is the widest of several such stretches. But to count as hyperbolic it has to be larger in size than ε₂ in both, and no such range is 0.05 eV wide. Within that stretch it comes nearest at 3.30 eV, where ε is −1.1 + 12i across c and 1.2 + 12i along c."]}, "run_times": {"this_property": ["r²SCAN single point with independent-particle optics (9 atoms, 468 k-points, 72 empty bands, k·p interpolation between the k-points): 92 min on 4 vCPUs (AMD EPYC)."]}}